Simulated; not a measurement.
{"series": "Ions by the loss of CO from M(CO)(N2), in the gas", "what_changes": "the central atom, M", "about": "These values are gathered from the members' own records, and the series may have further members that aren't given here. A pair of members is compared in the methods that have both. The methods disagree on it if two put it in opposite orders, each by more than any stated margin, and it's otherwise too close to tell if one is within that margin. Signs are counted likewise. A percentage is null where the mean size is within the margin. Agreement between methods doesn't show that they're right.", "quantities": [{"quantity": "the threshold at 0 K of dissociative ionisation, in eV", "methods_and_checks": ["A threshold is the least energy that an electron has to bring for the parts at rest, with no barrier or resonance calculated, and a negative one means that the step gives out energy. Single points in PySCF, in a triple-zeta basis with diffuse functions (quadruple zeta for CCSD(T)), on ωB97X-D3(BJ) structures, with a shared spin–orbit shift and, unless the value is vertical, zero-point energy. A member may never have been made. Each ion has the lowest form that any start reached. Other isomers weren't searched for, and may lie lower. The check that follows covers only the members that are marked as within it. On 16 measured thresholds of dissociative ionisation (of halomethanes, three hydrides and three carbonyls), ωB97M-V is off by a mean of 0.25 eV (2.1%), which passes the limit of 3% that was set beforehand, as do its trends."], "members": [{"member": "e⁻ + Mo(CO)(N2) → Mo(N2)⁺ (rearranged) + CO + 2 e⁻", "note": "Mo(N2)⁺ has 1 new Mo–N contact at a bonding distance (2.25 Å). So this value isn't comparable with an intact ion's. The methods disagree on the spin of Mo(CO)(N2): the triplet is lower in B2GP-PLYP-D3(BJ), by up to 0.09 eV. The relaxed Mo(CO)(N2) is taken as the quintet in every method.", "ωB97M-V": 7.24, "PBE0-D3(BJ)": 7.91, "r²SCAN-D4": 8.25, "B2GP-PLYP-D3(BJ)": 7.54, "CCSD(T)": 7.45}, {"member": "e⁻ + W(CO)(N2) → W(N2)⁺ + CO + 2 e⁻", "note": "The methods disagree on the spin of W(CO)(N2): the triplet is lower in B2GP-PLYP-D3(BJ), by up to 0.25 eV. The relaxed W(CO)(N2) is taken as the quintet in every method.", "ωB97M-V": 8.05, "PBE0-D3(BJ)": 8.72, "r²SCAN-D4": 9.0, "B2GP-PLYP-D3(BJ)": 8.37, "CCSD(T)": 8.21}, {"member": "e⁻ + Ru(CO)(N2) → Ru(N2)⁺ + CO + 2 e⁻", "note": "CCSD(T) is unsure, since its triples move it by 0.63 eV for this value.", "ωB97M-V": 8.89, "PBE0-D3(BJ)": 9.53, "r²SCAN-D4": 10.01, "B2GP-PLYP-D3(BJ)": 9.48, "CCSD(T)": 9.21}, {"member": "e⁻ + Rh(CO)(N2) → Rh(N2)⁺ + CO + 2 e⁻", "note": "ωB97M-V is 0.36 eV from CCSD(T) for this value, so the main value is unsure. CCSD(T) is unsure, since its triples move it by 0.64 eV for this value.", "ωB97M-V": 9.1, "PBE0-D3(BJ)": 9.55, "r²SCAN-D4": 9.96, "B2GP-PLYP-D3(BJ)": 9.67, "CCSD(T)": 9.46}, {"member": "e⁻ + Ir(CO)(N2) → Ir(N2)⁺ + CO + 2 e⁻", "note": "ωB97M-V is 0.36 eV from CCSD(T) for this value, so the main value is unsure.", "ωB97M-V": 10.76, "PBE0-D3(BJ)": 11.28, "r²SCAN-D4": 11.66, "B2GP-PLYP-D3(BJ)": 11.39, "CCSD(T)": 11.12}, {"member": "e⁻ + Ni(CO)(N2) → Ni(N2)⁺ + CO + 2 e⁻", "note": "ωB97M-V is 0.85 eV from CCSD(T) for this value, so the main value is unsure. CCSD(T) is unsure, since its triples move it by 1.34 eV for this value.", "ωB97M-V": 8.7, "PBE0-D3(BJ)": 9.2, "r²SCAN-D4": 10.3, "B2GP-PLYP-D3(BJ)": 10.58, "CCSD(T)": 9.55}], "agreement": {"margin": 0.05, "all methods": {"on_each_member's_sign": {"agree": 6, "disagree": 0}, "on_each_pair's_order": {"agree": 12, "disagree": 2, "too_close_to_tell": 1}}, "PBE0-D3(BJ) against ωB97M-V": {"on_each_member's_sign": {"agree": 6, "disagree": 0}, "on_each_pair's_order": {"agree": 14, "disagree": 0, "too_close_to_tell": 1}, "mean_difference": 0.575, "mean_absolute_difference_as_percent_of_the_mean_size": 6.5, "mean_absolute_difference_in_changes_between_members_as_percent_of_their_mean_size": 8.3}, "r²SCAN-D4 against ωB97M-V": {"on_each_member's_sign": {"agree": 6, "disagree": 0}, "on_each_pair's_order": {"agree": 12, "disagree": 2, "too_close_to_tell": 1}, "mean_difference": 1.07, "mean_absolute_difference_as_percent_of_the_mean_size": 12.2, "mean_absolute_difference_in_changes_between_members_as_percent_of_their_mean_size": 21.1}, "B2GP-PLYP-D3(BJ) against ωB97M-V": {"on_each_member's_sign": {"agree": 6, "disagree": 0}, "on_each_pair's_order": {"agree": 13, "disagree": 2}, "mean_difference": 0.715, "mean_absolute_difference_as_percent_of_the_mean_size": 8.1, "mean_absolute_difference_in_changes_between_members_as_percent_of_their_mean_size": 42.3}, "CCSD(T) against ωB97M-V": {"on_each_member's_sign": {"agree": 6, "disagree": 0}, "on_each_pair's_order": {"agree": 13, "disagree": 2}, "mean_difference": 0.377, "mean_absolute_difference_as_percent_of_the_mean_size": 4.3, "mean_absolute_difference_in_changes_between_members_as_percent_of_their_mean_size": 18.8}}}, {"quantity": "the threshold at 0 K of dissociative attachment, with the electron on what remains, in eV", "methods_and_checks": ["A threshold is the least energy that an electron has to bring for the parts at rest, with no barrier or resonance calculated, and a negative one means that the step gives out energy. Single points in PySCF, in a triple-zeta basis with diffuse functions (quadruple zeta for CCSD(T)), on ωB97X-D3(BJ) structures, with a shared spin–orbit shift and, unless the value is vertical, zero-point energy. A member may never have been made. Each ion has the lowest form that any start reached. Other isomers weren't searched for, and may lie lower. Thresholds of attachment aren't checked against measurements."], "members": [{"member": "e⁻ + Mo(CO)(N2) → Mo(N2)⁻ + CO", "note": "The methods disagree on the spin of Mo(CO)(N2): the triplet is lower in B2GP-PLYP-D3(BJ), by up to 0.09 eV. The relaxed Mo(CO)(N2) is taken as the quintet in every method.", "ωB97M-V": 0.3, "PBE0-D3(BJ)": 1.1, "r²SCAN-D4": 1.33, "B2GP-PLYP-D3(BJ)": 0.69, "CCSD(T)": 0.3}, {"member": "e⁻ + W(CO)(N2) → W(N2)⁻ + CO", "note": "The methods disagree on the spin of W(CO)(N2): the triplet is lower in B2GP-PLYP-D3(BJ), by up to 0.25 eV. The relaxed W(CO)(N2) is taken as the quintet in every method. The sextet of W(N2)⁻ lies too close to its quartet to be sure of its spin. Its own record has more doubts.", "ωB97M-V": 0.18, "PBE0-D3(BJ)": 0.7, "r²SCAN-D4": 0.8, "B2GP-PLYP-D3(BJ)": 0.57, "CCSD(T)": 0.14}, {"member": "e⁻ + Ru(CO)(N2) → Ru(N2)⁻ + CO", "note": "In ωB97M-V, Ru(N2)⁻ is a mixture of spins (⟨S²⟩ is 1.14, against 0.75 for a pure doublet), and no energy is corrected for that.", "ωB97M-V": 1.39, "PBE0-D3(BJ)": 1.47, "r²SCAN-D4": 1.39, "B2GP-PLYP-D3(BJ)": 1.42, "CCSD(T)": 1.11}, {"member": "e⁻ + Rh(CO)(N2) → Rh(N2)⁻ + CO", "note": "ωB97M-V is 0.44 eV from CCSD(T) for this value, so the main value is unsure.", "ωB97M-V": 1.45, "PBE0-D3(BJ)": 1.31, "r²SCAN-D4": 1.17, "B2GP-PLYP-D3(BJ)": 1.06, "CCSD(T)": 1.02}, {"member": "e⁻ + Ir(CO)(N2) → Ir(N2)⁻ + CO", "note": "ωB97M-V is 0.55 eV from CCSD(T) for this value, so the main value is unsure. The triplet of Ir(N2)⁻ lies too close to its singlet to be sure of its spin.", "ωB97M-V": 1.99, "PBE0-D3(BJ)": 1.83, "r²SCAN-D4": 1.77, "B2GP-PLYP-D3(BJ)": 1.55, "CCSD(T)": 1.44}, {"member": "e⁻ + Ni(CO)(N2) → Ni(N2)⁻ (as loosely held pieces) + CO", "note": "Ni(N2)⁻ has 1 stretched or broken Ni–N bond (4.74 Å). Without the long bond, its pieces are Ni (Hirshfeld charge -0.95) and N2 (Hirshfeld charge -0.05). So this value isn't comparable with an intact ion's. ωB97M-V is 0.75 eV from CCSD(T) for this value, so the main value is unsure. CCSD(T) is unsure, since its triples move it by 1.02 eV for this value. Its own record has more doubts.", "ωB97M-V": 1.22, "PBE0-D3(BJ)": 1.57, "r²SCAN-D4": 2.38, "B2GP-PLYP-D3(BJ)": 3.08, "CCSD(T)": 1.97}], "agreement": {"margin": 0.05, "all methods": {"on_each_member's_sign": {"agree": 6, "disagree": 0}, "on_each_pair's_order": {"agree": 10, "disagree": 5}}, "PBE0-D3(BJ) against ωB97M-V": {"on_each_member's_sign": {"agree": 6, "disagree": 0}, "on_each_pair's_order": {"agree": 12, "disagree": 3}, "mean_difference": 0.242, "mean_absolute_difference_as_percent_of_the_mean_size": 31.4, "mean_absolute_difference_in_changes_between_members_as_percent_of_their_mean_size": 55.6}, "r²SCAN-D4 against ωB97M-V": {"on_each_member's_sign": {"agree": 6, "disagree": 0}, "on_each_pair's_order": {"agree": 10, "disagree": 5}, "mean_difference": 0.385, "mean_absolute_difference_as_percent_of_the_mean_size": 50.7, "mean_absolute_difference_in_changes_between_members_as_percent_of_their_mean_size": 91.3}, "B2GP-PLYP-D3(BJ) against ωB97M-V": {"on_each_member's_sign": {"agree": 6, "disagree": 0}, "on_each_pair's_order": {"agree": 11, "disagree": 4}, "mean_difference": 0.307, "mean_absolute_difference_as_percent_of_the_mean_size": 53.6, "mean_absolute_difference_in_changes_between_members_as_percent_of_their_mean_size": 112.1}, "CCSD(T) against ωB97M-V": {"on_each_member's_sign": {"agree": 6, "disagree": 0}, "on_each_pair's_order": {"agree": 11, "disagree": 4}, "mean_difference": -0.0917, "mean_absolute_difference_as_percent_of_the_mean_size": 31.4, "mean_absolute_difference_in_changes_between_members_as_percent_of_their_mean_size": 63.4}}}]}